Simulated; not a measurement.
{"material": "amorphous SiO₂/largely crystalline HfO₂ with an oxide layer of 75% Lu and 25% Sr", "family": "dipole layers between amorphous silica and largely crystalline hafnia", "design": {"dopant": "Lu", "codopant": "Sr", "share": 25}, "added_cations_1e14_per_cm2": {"Lu": 5.44, "Sr": 1.81}, "method": "Learned potentials made this structure. NEP89 quenched the two films, and PET-MAD relaxed them, and then, with every mass set to 25 u, melted the middle of the stack at 5000 K, held it at 3200 K for 4.5 ps, cooled it to 1400 K in 9 ps and then to 100 K, and relaxed it. r²SCAN at 500 eV (PAW, Γ point, dipole correction) then relaxed it for up to 12 steps, towards 0.12 eV/Å. Atoms tagged 0 stayed where the potentials put them, and those tagged 2 moved as one body. The undoped stacks' and crystalline oxides' values were calculated beforehand in the DFT code, with the same PAW files. A threshold shift is the vacuum step of a blank, which is the same stack with a layer of HfO₂, less this stack's.", "check_against_measurements": "This method missed its check: for six elements, differences between mean shifts were 0.32 V off, where 0.25 was allowed and predicting no change gives 0.44. That supports a large change's direction, and not its size. The other quantities are unchecked. No measured shift was compared for Lu. Measured with Sr alone, in other stacks: the most negative of five caps of unknown dose (Kirsch et al., Applied Physics Letters, 2008), whose shifts were 0.25 to 0.6 V in size (Sivasubramani et al., VLSI Symposium 2007).", "limits": "There is no silicon channel, gate metal or fixed charge, and the layer was put at the interface by hand. The potentials have no explicit long-range electrostatics. PET-MAD's energies favour large dipoles more than r²SCAN's do, so it probably exaggerates differences between layers. The slab's free faces can set its gap. The melt's height is fixed by an assumed volume for each oxide, which the added thickness mostly repeats.", "note": "This is one small glass. Its step scatters from glass to glass by 0.6 to 1.2 V, depending on the layer, so only the mean of many is a prediction. A state's shares are as the DFT code divides it among the atoms, and another division would give other shares.", "zero_of_the_shifts": "The blank only adds HfO₂ to HfO₂, which should shift nothing, yet its vacuum step lies 0.26 ± 0.05 V from that of the stack with no layer, for an unknown cause. So the zero of these shifts is unsure by about that much, and those from the blank were mostly more negative than the measured ones.", "threshold_shift_of_all_cells_V": {"mean": -0.418, "standard_error": 0.079, "cells": 126, "mean_from_the_stack_with_no_layer": -0.154}, "r2SCAN": {"vacuum_step_hafnia_less_silica_eV": -1.854, "slab_gap_eV": 3.705, "highest_filled_state_shares": {"O": 0.85, "Si": 0.0, "Hf": 0.01, "Lu": 0.13, "Sr": 0.0}, "lowest_empty_state_shares": {"O": 0.43, "Si": 0.0, "Hf": 0.57, "Lu": 0.0, "Sr": 0.0}, "threshold_shift_V": 0.763, "largest_force_left_eV_per_angstrom": 0.097, "dopants": {"Lu": {"effective_coordination_number": 4.89, "oxygen_bond_angstrom": 2.2, "share_of_its_oxygens_on_Si": 0.5, "share_of_its_oxygens_on_Hf": 0.55}, "Sr": {"effective_coordination_number": 5.05, "oxygen_bond_angstrom": 2.532, "share_of_its_oxygens_on_Si": 0.3, "share_of_its_oxygens_on_Hf": 0.6}}, "Si_O_Si_bridges": 42, "oxygens_on_one_Si": 12, "O_O_bonds": 0}, "structure_from_the_learned_potentials": {"cell_angstrom": [10.5, 10.5, 29.0], "elements": "O O O Si O O Si Si O O O O O O Si O O Si Si O O O Si O O Si Si Si Si O O O Si Si O O O O O O O O O Si O Si O O O O O O Si Si Si O Si O Si O Si O O Si O Si Si O O O O O O O Hf Hf O O O Hf O O O Hf O Hf Hf O O O O Hf O Hf O O Hf O Hf O Hf O O Hf O Hf O O O O O O Hf O O O O Hf Hf Hf O O O O O Hf O Hf O O O Hf Hf Hf O O Hf O Hf O O O O O Lu O Lu O O Lu O O O O O O Lu Sr Lu Lu Sr O O", "tags": "0101010001001100011110011111000000101000011100110011001110000000111100112121111221111222211111112111122221221222211122112221111212112112212211211111111111111111111", "positions_angstrom": [[1.491, 1.993, 8.747], [2.172, 4.577, 9.915], [9.067, 2.102, 5.241], [4.925, 9.966, 12.963], [9.126, 8.83, 7.399], [3.745, 5.754, 11.738], [10.117, 4.784, 8.123], [3.852, 3.66, 6.41], [1.049, 8.034, 7.466], [10.44, 7.269, 15.974], [8.272, 7.332, 5.399], [5.706, 0.946, 7.968], [7.372, 1.959, 9.84], [0.365, 10.134, 8.91], [5.2, 6.271, 7.025], [8.322, 10.027, 5.204], [3.523, 3.583, 7.97], [0.768, 0.925, 9.754], [2.45, 5.927, 10.815], [1.137, 6.26, 11.666], [7.39, 7.718, 10.668], [2.605, 4.09, 5.498], [10.39, 8.672, 8.401], [1.828, 0.484, 10.955], [9.068, 6.128, 11.7], [8.494, 2.111, 10.986], [6.41, 8.98, 10.53], [9.671, 4.687, 11.267], [1.323, 4.971, 5.872], [8.034, 4.657, 5.595], [4.728, 7.453, 6.019], [4.507, 6.543, 8.472], [7.152, 0.854, 8.719], [3.943, 8.838, 6.315], [2.583, 7.313, 9.897], [4.949, 4.838, 6.32], [10.087, 4.706, 9.708], [9.481, 3.463, 7.419], [6.614, 1.457, 5.522], [8.233, 0.871, 7.5], [0.058, 4.29, 5.133], [4.926, 8.598, 10.085], [1.954, 2.078, 12.914], [3.858, 7.864, 9.117], [1.112, 4.947, 7.501], [1.286, 8.006, 5.853], [9.969, 1.669, 10.414], [3.435, 2.468, 10.477], [4.82, 10.1, 5.888], [6.773, 6.34, 7.286], [8.349, 1.398, 12.41], [9.894, 7.889, 9.756], [9.26, 3.594, 5.802], [5.319, 1.043, 6.378], [2.619, 3.183, 9.24], [3.715, 8.923, 12.805], [2.887, 1.558, 11.69], [9.29, 6.03, 7.484], [9.034, 8.709, 5.774], [0.013, 8.662, 5.125], [8.076, 6.075, 6.402], [2.578, 8.879, 5.464], [1.52, 6.485, 5.376], [8.101, 0.973, 5.877], [6.274, 9.717, 11.998], [9.284, 6.167, 16.041], [8.963, 7.651, 11.085], [3.983, 7.853, 15.717], [3.565, 8.89, 7.894], [4.25, 2.17, 5.982], [4.174, 0.849, 12.414], [7.184, 9.945, 9.497], [6.942, 5.46, 23.169], [3.74, 7.338, 19.401], [4.23, 5.697, 23.268], [5.384, 8.824, 19.406], [10.34, 0.326, 13.85], [5.306, 3.495, 15.138], [6.916, 4.168, 19.875], [4.346, 1.794, 23.308], [8.254, 0.345, 23.311], [5.972, 1.129, 16.976], [7.556, 3.895, 17.219], [9.066, 7.897, 19.805], [1.573, 8.131, 14.196], [7.011, 7.387, 22.482], [1.447, 3.653, 21.699], [5.308, 7.41, 23.701], [0.027, 3.577, 23.288], [2.014, 5.825, 17.692], [1.058, 10.471, 19.758], [2.277, 8.854, 19.172], [3.89, 9.96, 18.637], [7.46, 10.312, 17.44], [8.513, 1.335, 20.872], [5.96, 8.891, 17.445], [9.604, 9.167, 23.104], [0.799, 7.409, 19.959], [3.659, 5.299, 18.721], [9.264, 6.1, 18.906], [9.869, 1.108, 19.376], [8.07, 8.145, 23.875], [8.357, 6.27, 21.337], [9.22, 5.197, 22.862], [5.737, 2.044, 21.875], [5.681, 3.118, 16.941], [2.76, 2.204, 22.226], [4.94, 5.484, 21.454], [6.577, 10.415, 19.677], [2.375, 5.11, 22.705], [3.024, 0.086, 23.468], [8.529, 9.101, 21.393], [6.432, 3.966, 21.72], [1.977, 8.865, 17.261], [3.268, 9.499, 21.139], [10.034, 4.93, 16.876], [10.303, 6.857, 23.348], [4.219, 9.024, 22.938], [7.27, 5.574, 18.483], [2.009, 7.256, 16.026], [4.677, 3.744, 23.783], [5.538, 0.105, 23.428], [8.065, 3.384, 22.767], [9.093, 9.604, 18.753], [8.578, 2.694, 14.758], [0.439, 5.025, 18.844], [3.894, 3.52, 17.743], [9.431, 1.889, 22.645], [8.891, 1.324, 17.576], [0.252, 0.439, 23.256], [2.194, 4.451, 19.944], [9.357, 3.017, 16.574], [6.874, 0.204, 21.802], [10.253, 2.316, 13.675], [7.915, 9.51, 15.666], [2.923, 7.437, 23.164], [1.733, 0.308, 21.735], [2.864, 0.555, 15.222], [1.339, 6.914, 21.957], [5.844, 8.858, 21.535], [0.413, 1.949, 21.136], [0.089, 5.144, 21.217], [0.881, 8.883, 22.071], [7.079, 7.478, 19.412], [6.286, 7.821, 15.549], [10.485, 4.049, 12.511], [0.337, 6.443, 13.547], [9.035, 5.653, 14.534], [7.851, 6.623, 16.665], [3.812, 6.876, 13.501], [0.528, 2.725, 15.434], [2.195, 5.687, 14.645], [9.26, 8.552, 12.39], [10.389, 3.073, 18.681], [5.596, 9.881, 14.431], [5.84, 6.578, 13.957], [1.878, 10.132, 13.692], [2.868, 3.158, 15.065], [8.358, 10.067, 13.602], [4.097, 9.989, 16.464], [7.018, 4.498, 13.638], [5.423, 5.622, 17.804], [8.338, 3.712, 11.287]]}, "structure_after_r2SCAN": {"cell_angstrom": [10.5, 10.5, 29.0], "elements": "O O O Si O O Si Si O O O O O O Si O O Si Si O O O Si O O Si Si Si Si O O O Si Si O O O O O O O O O Si O Si O O O O O O Si Si Si O Si O Si O Si O O Si O Si Si O O O O O O O Hf Hf O O O Hf O O O Hf O Hf Hf O O O O Hf O Hf O O Hf O Hf O Hf O O Hf O Hf O O O O O O Hf O O O O Hf Hf Hf O O O O O Hf O Hf O O O Hf Hf Hf O O Hf O Hf O O O O O Lu O Lu O O Lu O O O O O O Lu Sr Lu Lu Sr O O", "tags": "0101010001001100011110011111000000101000011100110011001110000000111100112121111221111222211111112111122221221222211122112221111212112112212211211111111111111111111", "positions_angstrom": [[1.491, 1.993, 8.747], [2.162, 4.566, 9.896], [9.067, 2.102, 5.241], [4.938, 9.993, 12.918], [9.126, 8.83, 7.399], [3.746, 5.755, 11.692], [10.117, 4.784, 8.123], [3.852, 3.66, 6.41], [1.049, 8.034, 7.466], [10.45, 7.297, 15.838], [8.272, 7.332, 5.399], [5.706, 0.946, 7.968], [7.37, 1.981, 9.815], [0.354, 10.132, 8.929], [5.2, 6.271, 7.025], [8.322, 10.027, 5.204], [3.523, 3.583, 7.97], [0.768, 0.931, 9.752], [2.449, 5.92, 10.773], [1.119, 6.232, 11.602], [7.389, 7.708, 10.643], [2.605, 4.09, 5.498], [10.39, 8.672, 8.401], [1.841, 0.501, 10.949], [9.068, 6.133, 11.677], [8.494, 2.134, 10.958], [6.424, 8.98, 10.514], [9.681, 4.7, 11.251], [1.323, 4.971, 5.872], [8.034, 4.657, 5.595], [4.728, 7.453, 6.019], [4.507, 6.543, 8.472], [7.152, 0.854, 8.719], [3.943, 8.838, 6.315], [2.582, 7.318, 9.881], [4.949, 4.838, 6.32], [10.094, 4.701, 9.699], [9.481, 3.463, 7.419], [6.614, 1.457, 5.522], [8.233, 0.871, 7.5], [0.058, 4.29, 5.133], [4.942, 8.61, 10.063], [1.975, 2.139, 12.855], [3.864, 7.868, 9.112], [1.112, 4.947, 7.501], [1.286, 8.006, 5.853], [9.973, 1.685, 10.405], [3.47, 2.47, 10.436], [4.82, 10.1, 5.888], [6.773, 6.34, 7.286], [8.325, 1.412, 12.366], [9.899, 7.867, 9.734], [9.26, 3.594, 5.802], [5.319, 1.043, 6.378], [2.619, 3.18, 9.225], [3.748, 8.94, 12.721], [2.911, 1.589, 11.656], [9.29, 6.03, 7.484], [9.034, 8.709, 5.774], [0.013, 8.662, 5.125], [8.076, 6.075, 6.402], [2.578, 8.879, 5.464], [1.52, 6.485, 5.376], [8.101, 0.973, 5.877], [6.3, 9.725, 11.979], [9.296, 6.195, 15.944], [8.963, 7.643, 11.051], [3.998, 7.884, 15.653], [3.565, 8.89, 7.894], [4.25, 2.17, 5.982], [4.205, 0.88, 12.369], [7.21, 9.948, 9.496], [6.976, 5.501, 23.054], [3.759, 7.397, 19.308], [4.264, 5.738, 23.154], [5.4, 8.87, 19.302], [10.36, 0.346, 13.753], [5.331, 3.501, 15.058], [6.941, 4.182, 19.762], [4.381, 1.836, 23.194], [8.288, 0.387, 23.196], [5.97, 1.177, 16.888], [7.573, 3.946, 17.114], [9.081, 7.941, 19.688], [1.624, 8.138, 14.097], [7.046, 7.429, 22.368], [1.482, 3.694, 21.585], [5.342, 7.451, 23.587], [0.062, 3.619, 23.173], [2.039, 5.883, 17.592], [1.085, 10.508, 19.648], [2.297, 8.904, 19.05], [3.906, 10.0, 18.517], [7.478, 10.369, 17.346], [8.553, 1.367, 20.766], [5.996, 8.931, 17.362], [9.638, 9.209, 22.989], [0.817, 7.434, 19.847], [3.673, 5.353, 18.626], [9.275, 6.144, 18.796], [9.907, 1.158, 19.27], [8.104, 8.187, 23.761], [8.391, 6.311, 21.223], [9.254, 5.238, 22.748], [5.771, 2.085, 21.761], [5.694, 3.168, 16.867], [2.795, 2.245, 22.112], [4.974, 5.525, 21.339], [6.578, 10.475, 19.572], [2.41, 5.151, 22.591], [3.059, 0.128, 23.353], [8.563, 9.142, 21.279], [6.466, 4.007, 21.606], [1.952, 8.92, 17.157], [3.302, 9.542, 21.028], [10.057, 4.979, 16.794], [10.337, 6.898, 23.234], [4.254, 9.065, 22.823], [7.286, 5.613, 18.39], [2.033, 7.302, 15.946], [4.711, 3.786, 23.668], [5.572, 0.146, 23.314], [8.099, 3.425, 22.652], [9.098, 9.654, 18.65], [8.598, 2.692, 14.699], [0.459, 5.086, 18.746], [3.895, 3.578, 17.644], [9.465, 1.93, 22.53], [8.891, 1.383, 17.502], [0.286, 0.481, 23.141], [2.227, 4.52, 19.85], [9.371, 3.067, 16.498], [6.908, 0.245, 21.688], [10.283, 2.334, 13.638], [7.924, 9.538, 15.587], [2.957, 7.479, 23.049], [1.768, 0.349, 21.62], [2.867, 0.58, 15.108], [1.374, 6.956, 21.842], [5.879, 8.9, 21.42], [0.45, 1.992, 21.024], [0.114, 5.178, 21.104], [0.916, 8.925, 21.957], [7.097, 7.519, 19.328], [6.294, 7.85, 15.48], [10.49, 4.051, 12.484], [0.355, 6.455, 13.495], [9.042, 5.64, 14.457], [7.868, 6.657, 16.574], [3.823, 6.898, 13.445], [0.554, 2.754, 15.388], [2.23, 5.708, 14.585], [9.276, 8.563, 12.334], [10.419, 3.125, 18.602], [5.572, 9.912, 14.399], [5.845, 6.594, 13.899], [1.887, 10.136, 13.584], [2.888, 3.218, 14.997], [8.38, 10.088, 13.531], [4.137, 10.058, 16.341], [7.016, 4.507, 13.565], [5.443, 5.661, 17.714], [8.342, 3.733, 11.259]]}, "run_times": ["melt and quench of 2 cells with the learned potential PET-MAD, 64 runs (163 atoms): 2,035 to 5,457 s each on 4 vCPUs (AMD EPYC, Intel Xeon).", "r²SCAN relaxation, 127 runs (163 atoms): 138 to 1,285 s each on 16 vCPUs (AMD EPYC, Intel Xeon).", "HSE06 single point, 4 runs (163 atoms): 678 to 1,212 s each on 16 vCPUs (Intel Xeon)."]}